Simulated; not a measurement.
{"film": "amorphous In–Zn oxide (In:Zn = 1:5)", "defect": "one added H", "method": "Plane-wave PAW DFT in VASP 6.6.1, with the potentials In_d, Ga_d_GW, Zn, O and H, at 450 eV, in a periodic amorphous cell of about 72 metal atoms, made self-consistent at the one k-point (¼, ¼, ¼). Each run begins with a rough one in PBEsol, which in a charged cell gives a BRMIX warning, as it starts from neutral atoms. Every run is a single point at a structure that r²SCAN relaxed in our DFT code, in a cell that a learned potential had quenched. A defect's structure is a minimum from a search about one site. It needn't be the lowest there, nor its charge the stable one. The cell has one defect for about 100 O, and a uniform background cancels any charge. Its O are matched to the perfect film's by the least movement, which also names any vacant site, and a distance from the defect is from the nearest of that site and its H. r²SCAN and LAK are meta-GGAs, and HSE06 is a screened hybrid. A quadrupole coupling, as NMR sees it, is C_Q = eQV_zz/h, where V_zz is the largest principal value in size of the electric field gradient at the nucleus, with the atoms at rest and no spin. η is that tensor's asymmetry, from 0 to 1, and near 1 the sign of C_Q means little. Q is 2.85783 for ²H, −25.58 for ¹⁷O, 772 for ¹¹⁵In, 107 for ⁷¹Ga and 122 for ⁶⁷Zn, in mb (Pyykkö, Mol. Phys. 116, 1328, 2018), the last good to 8%. The cores are frozen, so their polarisation is left out. The atoms described are any H, any hydroxyl's O, the nearest metal to any H on metal and, where electrons are trapped, the nearby metal or pair of metals whose spheres gain most s electrons in r²SCAN. Beside an H, those must also match the metals that hold the electrons in our DFT code. If that leaves no O or no metal, the most changed one is added, which is that within 4 Å whose 1s level the defect moves most, up or down. In, Ga and Zn count as bonded to O within 2.65, 2.35 and 2.5 Å, and to H within 2.45, 2.2 and 2.25, and H to O within 1.3.", "film's_making": "The film is modelled by 6 cubic, periodic and stoichiometric cells of 150 atoms, with no surface and no hydrogen of their own. A learned potential cooled each from a melt, at 30 K/ps from 1,900 to 700 K, at no pressure. Most compositions were cooled more slowly, but those like this one then tend to crystallise. 2 more of this film's cells were dropped for beginning to crystallise. r²SCAN relaxed the cells to zero pressure, though a cube keeps a shear stress of about 1 GPa, and aged them: it put a vacancy (neutral, and +2) or a proton at each O, or a hydride beside each metal atom, relaxed, undid that and relaxed again, and kept any form that was over 0.04 eV lower with no O–O or metal–metal bond. A wider search can still find lower ones. A sputtered or ALD film isn't made so, and its structure may differ.", "known_errors": "Against PySCF's r²SCAN with all electrons in 11 small molecules, the gradients at In, Ga and Zn were on average 10 to 12% too small with the usual potentials, and 2 to 4% with semicore ones, which free the next s and p shells. With either they were about 4% too small at O, and 3% too large at H. In four cells of amorphous InGaZnO₄, semicore potentials raised In's by 10%, Ga's by 9% and Zn's by 4%. No value here is corrected for that. In five defects' cells with the usual potentials, a cutoff of 600 eV or four k-points moved an element's in r²SCAN by under 1% on average. No larger cell was tried, and no second code has repeated a film.", "lab_check": "Against seven measured couplings of Zn, Ga and O in crystalline oxides and hydroxides, r²SCAN's median miss was 20%, which misses our bar of 15%, LAK's 20% and HSE06's 18%. r²SCAN's were 20 to 26% too small at three Ga, 43% at the one Zn, and up to 17% too large at three O. With semicore potentials, which we tried afterwards, its median miss was 18%. We found none at In or H, or in a film.", "series": "Quadrupole couplings: added H atoms in amorphous In–Zn oxide (In:Zn = 1:5)", "cell": {"name": "cell 5, site 104", "atoms_with_no_defect": "In12 Zn60 O78", "side_Å": 12.18, "film's_density_g/cm³": 5.92}, "charge": "−1", "hydrogen_is": "a hydroxyl", "atoms_within_4_Å_of_the_defect_or_described_below,_by_their_numbers_in_this_cell,_xyz_in_Å": "H 150: 0.00 0.00 0.00; O 90: 0.88 -0.21 -0.36; O 104: -1.00 0.15 1.94; Zn 37: 1.74 -0.40 1.55; Zn 58: 0.45 -0.69 -2.26; Zn 29: 1.89 1.58 -0.79; O 100: -1.33 0.04 -2.30; O 119: -1.15 2.50 -0.22; Zn 60: -2.35 1.09 -0.98; O 142: 1.74 1.81 1.18; In 8: -0.30 2.20 1.81; O 115: -2.97 -0.35 0.16; Zn 17: 0.66 -2.91 -0.33; O 126: -1.43 -2.63 -0.57; O 111: 1.46 -2.49 1.35; In 0: -1.95 -2.11 1.38; Zn 21: -2.17 -1.78 -2.18; O 76: 1.00 -2.61 -2.30; O 129: 1.21 2.28 -2.56; Zn 16: -0.23 -0.68 3.57; Zn 14: -0.41 3.15 -1.88; In 10: -3.19 0.62 2.06; O 135: 1.67 -0.38 3.54; In 7: -4.06 2.82 -2.19", "about_this_form": ["In r²SCAN this form's highest filled level lies over the conduction edge or within 0.3 eV of it, so in a larger cell the band may take its electrons.", "Its H is bonded as at charge +1, and metals nearby trap the two further electrons. Except in Ga-rich films with no In, such forms nearly always lie over their site's form at +1 in HSE06, even with the Fermi level at the conduction edge."], "nuclei": [{"nucleus": "²H of atom 150", "is": "a hydroxyl's H", "neighbours_(and_how_many_O_each_metal_has)": "nearest O at 0.974 and 2.19 Å; its O has Zn at 2.01 Å (4 O), Zn at 2.10 Å (5 O), Zn at 2.11 Å (4 O)", "C_Q_MHz": {"r²SCAN": 0.274, "LAK": 0.274, "HSE06": 0.276}, "η": {"r²SCAN": 0.03, "LAK": 0.03, "HSE06": 0.02}}, {"nucleus": "¹⁷O of atom 90", "is": "a hydroxyl's O", "neighbours_(and_how_many_O_each_metal_has)": "Zn at 2.01 Å (4 O), Zn at 2.10 Å (5 O), Zn at 2.11 Å (4 O); H at 0.974 Å", "from_the_defect_Å": 0.97, "in_the_perfect_film": "Zn at 1.96 Å (4 O), Zn at 1.96 Å (4 O), Zn at 2.00 Å (4 O), Zn at 2.08 Å (5 O)", "moved_from_there_Å": 0.18, "in_the_perfect_film_in_r²SCAN": {"C_Q_MHz": -2.17, "η": 0.82}, "C_Q_MHz": {"r²SCAN": -5.99, "LAK": -6.38, "HSE06": -5.99}, "η": {"r²SCAN": 0.44, "LAK": 0.39, "HSE06": 0.44}}, {"nucleus": "¹¹⁵In of atom 7", "is": "a metal with a share of the trapped electrons", "neighbours": "O at 2.03, 2.26, 2.27 and 2.37 Å; nearest metal Zn at 2.72 Å", "from_the_defect_Å": 5.41, "in_the_perfect_film": "O at 1.98, 2.05, 2.13 and 2.14 Å; nearest metal Zn at 3.18 Å", "moved_from_there_Å": 0.38, "s_electrons_gained_in_r²SCAN": 0.1, "in_the_perfect_film_in_r²SCAN": {"C_Q_MHz": -291, "η": 0.91}, "C_Q_MHz": {"r²SCAN": -346, "LAK": -359, "HSE06": -377}, "η": {"r²SCAN": 0.32, "LAK": 0.33, "HSE06": 0.32}}, {"nucleus": "⁶⁷Zn of atom 60", "is": "a metal with a share of the trapped electrons", "neighbours": "O at 1.94, 1.98 and 1.99 Å; nearest metal In at 2.72 Å", "from_the_defect_Å": 2.77, "in_the_perfect_film": "O at 1.99, 1.99, 2.02, 2.08 and 2.21 Å; nearest metal Zn at 2.81 Å", "moved_from_there_Å": 1.53, "s_electrons_gained_in_r²SCAN": 0.1, "in_the_perfect_film_in_r²SCAN": {"C_Q_MHz": 13.5, "η": 0.32}, "C_Q_MHz": {"r²SCAN": -12.6, "LAK": -12.3, "HSE06": -12.5}, "η": {"r²SCAN": 0.86, "LAK": 0.71, "HSE06": 0.69}}], "other_atoms_within_4_Å": {"columns": "the atom (and its neighbours), its distance from the defect in Å, C_Q in MHz in the perfect film in r²SCAN, the same here in r²SCAN, LAK and HSE06, and η here in r²SCAN", "rows": ["O 104 (In3Zn, was In2Zn2) 2.19 1.83 2.19 2.01 2.39 0.82", "Zn 37 (5 O, was 4 O) 2.36 -18.9 -9.0 -9.3 -9.5 0.76", "Zn 58 (4 O) 2.41 -16.3 -18.7 -19.2 -19.8 0.87", "Zn 29 (4 O) 2.59 15.6 24.6 25.2 25.2 0.53", "O 100 (Zn4) 2.65 -2.28 -3.33 -3.13 -3.35 0.65", "O 119 (In2Zn2) 2.76 2.66 -1.39 -1.32 -1.54 0.69", "O 142 (InZn3, was InZn2) 2.78 3.92 2.65 2.55 2.72 0.36", "In 8 (6 O) 2.86 117 -62 -63 -66 0.62", "O 115 (In2Zn2) 3.00 -1.63 2.97 2.80 3.01 0.05", "Zn 17 (4 O) 3.01 -21.6 -22.1 -22.4 -23.0 0.88", "O 126 (InZn3) 3.05 3.06 -3.47 -3.32 -3.63 0.80", "O 111 (Zn4) 3.19 -1.88 -1.76 -1.70 -1.82 0.65", "In 0 (6 O, was 5 O) 3.19 335 -295 -293 -311 0.96", "Zn 21 (4 O) 3.56 19.8 19.0 19.4 19.3 0.83", "O 76 (Zn4) 3.62 2.61 2.27 2.07 2.38 0.61", "O 129 (Zn4) 3.64 -3.47 -3.88 -3.80 -3.96 0.12", "Zn 16 (4 O) 3.64 -15.5 -15.4 -15.7 -16.3 0.78", "Zn 14 (4 O) 3.69 -24.7 -18.1 -18.4 -18.7 0.94", "In 10 (6 O) 3.85 165 135 134 144 0.51", "O 135 (Zn4) 3.93 5.09 5.14 4.79 5.35 0.21"]}, "run_times": ["r²SCAN ground state, with core levels and field gradients, in VASP, 2 runs (150 to 151 atoms): 380 to 522 s each on 16 vCPUs (AMD EPYC, Intel Xeon).", "LAK ground state, with core levels and field gradients, in VASP (151 atoms): 677 s on 16 vCPUs (AMD EPYC).", "HSE06 ground state, with core levels and field gradients, in VASP (151 atoms): 1,815 s on 16 vCPUs (Intel Xeon)."]}